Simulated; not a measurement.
{"formula": "GaAl2As3", "space_group": "Cc", "property": "phonon spectrum", "method": {"name": "harmonic phonons by finite displacements in r²SCAN", "program": "The DFT code for the forces and phonopy 4.13 for the dynamical matrices, with our own scripts for the force constants, their interpolation and the sums", "known_error": "In our tests of r²SCAN on insulators without moments, the highest optical frequency at Γ, without any longitudinal shift, was typically 1.3% from the measured one (91 crystals) and the entropy at 298 K 1.2% (62), with nine in ten within about 6 and 4%, but one soft polar mode was 30% too low. Those tests had phonopy's usual interpolation, and not this one, which hasn't been tested against measurement. It's least sure for the softest sound waves, which it can make too stiff or too soft, and so for the displacements, above all in layers, chains or molecules."}, "notes": ["The force constants are from frozen waves at 6 distinct wavevectors, on a superlattice that is at least 13 Å across.", "The LO–TO splitting is from Born charges and ε∞ found by perturbation theory with r²SCAN.", "The optical frequencies at Γ are without the shift of the longitudinal modes.", "The sums over the modes are given whether or not the crystal survives to each temperature, and leave out anharmonicity and thermal expansion.", "An instability between the calculated wavevectors could be missed, as could a weak one to a uniform strain.", "The Debye temperature is that of a Debye spectrum with the same mean frequency, and can lie far from the usual one, which rests on the sound waves.", "Wavevectors q are in the reciprocal axes of the conventional cell. After ≡ comes the shortest equivalent one.", "The remaining notes are on the crystal's structure and ground state.", "The gap in r²SCAN is typically 20 to 30% too narrow, by our tests."], "structure": {"cell": {"a": 6.948, "b": 12.043, "c": 6.948, "beta": 109.41}, "sites": [["Ga", "4a", 0, 0.0831, 0], ["Al", "4a", 0.0001, 0.2499, 0.4999], ["Al", "4a", 0.4993, 0.0834, 0.4999], ["As", "4a", 0.3745, 0.4166, 0.1248], ["As", "4a", 0.3749, 0.2501, 0.6251], ["As", "4a", 0.3752, 0.0834, 0.125]], "relaxed_in": "r²SCAN", "starting_structure": "a calculated one from the Alexandria database"}, "values": {"has_imaginary_modes": false, "highest_frequency_cm-1": 386, "optical_frequencies_at_gamma_cm-1": [71, 72, 93, 97, 105, 112, 129, 132, 139, 140, 193, 196, 198, 198, 214, 236, 238, 240, 244, 246, 252, 335, 338, 338, 341, 342, 346, 352, 352, 357, 358, 361, 364], "highest_longitudinal_frequency_at_gamma_cm-1": 386, "frequencies_at_zone_boundary_cm-1": {"q = (0, 0, 1/2)": [59, 59, 59, 59, 95, 95, 108, 108, 132, 132, 138, 138, 146, 146, 194, 194, 198, 198, 237, 237, 244, 244, 253, 253, 334, 334, 339, 339, 347, 347, 352, 352, 355, 355, 375, 375], "q = (1, 0, 0) ≡ (0, 1, 0)": [62, 68, 72, 72, 90, 92, 95, 96, 109, 114, 131, 132, 137, 140, 193, 197, 215, 219, 236, 240, 246, 248, 252, 253, 334, 336, 342, 347, 347, 348, 350, 351, 359, 363, 372, 378], "q = (1/2, 1/2, 0)": [67, 77, 82, 90, 90, 93, 101, 115, 118, 125, 130, 135, 141, 148, 188, 190, 192, 194, 238, 243, 247, 248, 251, 256, 335, 340, 341, 342, 343, 346, 348, 350, 355, 357, 365, 378], "q = (1/2, 1/2, 1/2)": [71, 72, 75, 84, 85, 92, 96, 102, 104, 108, 116, 123, 154, 159, 179, 180, 214, 219, 242, 243, 247, 248, 252, 252, 337, 338, 338, 342, 347, 348, 350, 357, 360, 367, 371, 379], "q = (1, 0, 1/2) ≡ (0, 1, 1/2)": [82, 82, 91, 91, 97, 97, 100, 100, 113, 113, 126, 126, 165, 165, 171, 171, 192, 192, 243, 243, 250, 250, 252, 252, 339, 339, 340, 340, 342, 342, 355, 355, 357, 357, 372, 372]}, "dispersion_cm-1": {"(ζ, 0, 0)": {"ζ = 0": [0, 0, 0, 71, 72, 93, 97, 105, 112, 129, 132, 139, 140, 193, 195, 198, 198, 214, 238, 238, 244, 244, 246, 252, 335, 338, 338, 341, 342, 347, 352, 353, 358, 359, 364, 385], "ζ = 1/2*": [59, 62, 88, 91, 92, 98, 101, 108, 108, 126, 136, 139, 143, 168, 168, 191, 196, 196, 236, 240, 248, 248, 252, 256, 336, 336, 339, 339, 347, 348, 351, 351, 354, 357, 367, 374], "ζ = 1": [62, 68, 72, 72, 90, 92, 95, 96, 109, 114, 131, 132, 137, 140, 193, 197, 215, 219, 236, 240, 246, 248, 252, 253, 334, 336, 342, 347, 347, 348, 350, 351, 359, 363, 372, 378]}, "(0, ζ, 0)": {"ζ = 0": [0, 0, 0, 71, 72, 93, 97, 105, 113, 129, 132, 139, 140, 193, 196, 198, 198, 214, 237, 239, 240, 244, 250, 252, 335, 338, 338, 341, 342, 346, 352, 352, 357, 361, 364, 386], "ζ = 1/2*": [36, 51, 73, 80, 84, 92, 95, 98, 103, 118, 122, 124, 134, 176, 197, 205, 206, 210, 237, 240, 245, 248, 251, 254, 335, 337, 341, 345, 347, 348, 351, 353, 356, 358, 367, 380], "ζ = 1": [62, 68, 72, 72, 90, 92, 95, 96, 109, 114, 131, 132, 137, 140, 193, 197, 215, 219, 236, 240, 246, 248, 252, 253, 334, 336, 342, 347, 347, 348, 350, 351, 359, 363, 372, 378]}, "(0, 0, ζ)": {"ζ = 0": [0, 0, 0, 71, 72, 93, 97, 105, 112, 129, 132, 139, 140, 193, 195, 198, 198, 214, 238, 238, 240, 244, 246, 256, 335, 338, 338, 341, 342, 346, 352, 352, 358, 360, 364, 385], "ζ = 1/4*": [35, 35, 70, 70, 75, 97, 98, 106, 108, 132, 132, 138, 139, 191, 194, 196, 198, 199, 237, 239, 242, 245, 249, 256, 333, 335, 337, 344, 347, 347, 351, 351, 356, 357, 367, 383], "ζ = 1/2": [59, 59, 59, 59, 95, 95, 108, 108, 132, 132, 138, 138, 146, 146, 194, 194, 198, 198, 237, 237, 244, 244, 253, 253, 334, 334, 339, 339, 347, 347, 352, 352, 355, 355, 375, 375]}}, "density_of_states": {"bin_width_cm-1": 20, "percent_of_modes": [0, 0, 1, 6, 11, 10, 7, 1, 3, 8, 3, 2, 14, 0, 0, 0, 8, 19, 7, 0]}, "mean_frequency_cm-1": 221, "mean_frequency_by_element_cm-1": {"Ga": 174, "Al": 304, "As": 180}, "debye_temperature_of_the_mean_frequency_K": 423, "widest_gap_cm-1": 76, "branch_groups": [{"branches": 18, "range_cm-1": [0, 219], "kinetic_energy_percent": {"As": 70, "Ga": 17, "Al": 13}}, {"branches": 6, "range_cm-1": [235, 257], "kinetic_energy_percent": {"As": 50, "Ga": 49}}, {"branches": 12, "range_cm-1": [333, 386], "kinetic_energy_percent": {"Al": 80, "As": 20}}], "zero_point_energy_meV_per_atom": 41.0, "vibrational_free_energy_meV_per_atom": {"50 K": 41, "100 K": 38, "200 K": 23, "298 K": -2, "600 K": -119, "1000 K": -333}, "vibrational_entropy_J_per_K_mol_atoms": {"50 K": 2.6, "100 K": 8.6, "200 K": 20.0, "298 K": 28.4, "600 K": 44.9, "1000 K": 57.4}, "isochoric_heat_capacity_J_per_K_mol_atoms": {"50 K": 5.5, "100 K": 12.5, "200 K": 19.8, "298 K": 22.3, "600 K": 24.2, "1000 K": 24.7}, "isochoric_specific_heat_at_298_K_J_per_g_K": 0.385, "mean_on_site_force_constant_N_per_m": {"Ga": 150, "Al": 162, "As": 178}, "rms_displacement_along_one_axis_at_298_K_Å": {"Ga": 0.09, "Al": 0.089, "As": 0.083}, "rms_displacement_along_one_axis_at_0_K_Å": {"Ga": 0.043, "Al": 0.051, "As": 0.04}, "rms_displacement_by_axis_at_298_K_Å": {"Ga": {"a": 0.091, "b": 0.09, "c": 0.09}, "Al": {"a": 0.089, "b": 0.089, "c": 0.089}, "As": {"a": 0.083, "b": 0.083, "c": 0.083}}}, "ground_state": {"method": "r²SCAN", "program": "dft", "energy_above_hull_meV_per_atom": 3, "magnetic_order": "none"}, "notes_on_the_results": {"notes": ["For the interpolation, each force constant, apart from the dipoles' part, which is summed by Ewald's method, is shared among its pair's periodic images, with weights that fall as the seventh power of their distance, and the shares are then adjusted to meet Born and Huang's conditions of rotational invariance and zero stress. That leaves the modes at the superlattice's own wavevectors as they were calculated.", "The zone's boundary is listed only where a wave doubles the cell. The softest mode there has 62% of its kinetic energy on As, 24% on Ga and 14% on Al.", "The dispersion's lines are in the reciprocal axes of the conventional cell, and run from Γ up to the wave that doubles the primitive cell. A point with * is interpolated, which is least sure for the lowest branches, and can make a real mode imaginary, or an imaginary one real. At ζ = 0 the longitudinal modes have their shift for that direction."]}, "run_times": {"this_property": ["r²SCAN single point (12 atoms, 128 k-points): 41 s on 4 vCPUs (AMD EPYC).", "r²SCAN single point, 162 runs: from 10 s (12 atoms, 128 k-points) to 57 s (24 atoms, 64 k-points) on 16 vCPUs (AMD EPYC), summing to 79 min.", "r²SCAN DFPT permittivity and Born charges with their ground state (12 atoms, 4×4×4 k-mesh, 6×6×6 k-mesh for the density and further k-points of its own for the field's response): 7 s on one H100 GPU.", "phonopy, phonon spectrum and thermal properties from given force constants (12 atoms): 6 s on 4 vCPUs (Intel Xeon).", "phonopy, phonon spectrum and thermal properties from given force constants (12 atoms): 25 s on 1 vCPU (Intel Xeon).", "phonopy, phonon density of states from given force constants (12 atoms): 9 s on 1 vCPU (Intel Xeon).", "phonopy, phonon dispersion from given force constants (12 atoms): 1 s on 1 vCPU (Intel Xeon).", "Together these used 21 vCPU-hours and 7 s of an H100."]}}